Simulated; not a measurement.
{"formula": "NaZn(SO4)F", "space_group": "C2/c", "property": "quasiparticle band gap", "method": {"name": "G₀W₀ from r²SCAN, without phonons or spin–orbit coupling, but for the values that name the coupling", "program": "dft", "known_error": "In our tests on 11 crystals to which it gave over 7 eV, G₀W₀ from r²SCAN missed the measured band gap by 0.45 eV on average and by up to 0.9, and was too wide in all five oxides and too narrow in three of four fluorides."}, "notes": ["For the gap with spin–orbit coupling, each band edge is moved as the coupling moves it in r²SCAN.", "Excitons absorb light below this gap: by some tens of meV in a covalent semiconductor, by up to several tenths of an eV in an oxide, and by 1 to 4 eV where molecular ions or separate groups, such as NO₂⁻ or VO₄³⁻, hold them.", "The DFT code gives the quasiparticle levels, and our own scripts extrapolate them in plane waves and k-points and interpolate them onto a denser mesh of k-points.", "Coordinates of k are in the reciprocal axes of the conventional cell."], "values": {"band_gap_eV": 8.26, "gap_type": "indirect", "valence_top_at": "near k = (0.42, 0, −0.44)", "conduction_bottom_at": "Γ", "least_direct_gap_eV": 8.45, "least_direct_gap_at": "Γ", "numerical_error_eV": 0.13, "quasiparticle_weight_at_valence_top": 0.81, "quasiparticle_weight_at_conduction_bottom": 0.87, "gap_between_the_same_states_in_r²SCAN_eV": 5.32, "gap_between_the_same_states_with_bare_exchange_eV": 15.8, "band_gap_with_spin_orbit_eV": 8.26, "least_direct_gap_with_spin_orbit_eV": 8.45}, "structure": {"cell": {"a": 6.638, "b": 8.617, "c": 7.083, "beta": 114.08}, "sites": [["Na", "4e", 0, 0.3356, 0.25], ["Zn", "4a", 0, 0, 0], ["S", "4e", 0, 0.6799, 0.25], ["O", "8f", 0.1067, 0.2216, 0.6446], ["O", "8f", 0.1654, 0.4218, 0.9054], ["F", "4e", 0, 0.0852, 0.25]], "relaxed_in": "r²SCAN", "starting_structure": "a calculated one from the Materials Project"}, "ground_state": {"method": "r²SCAN", "program": "dft", "energy_above_hull_meV_per_atom": 0, "band_gap_eV": 5.32, "magnetic_order": "none"}, "notes_on_the_results": {"notes": ["In r²SCAN the valence-band top lies elsewhere, at the zone-boundary point k = (0.5, 0.5, 0). G₀W₀ puts the band there 0.00 eV below its own top.", "On 30 k-points, with the screening and the empty bands cut off at 100 eV, G₀W₀'s gap is an unconverged 7.88 eV. Extrapolating the mesh, from 18 and 30 points, changes that by −0.01 eV. Extrapolating the basis, by runs with harder PAW files and cutoffs of up to 260 eV on a coarser mesh, and by a remainder that is fitted to higher cutoffs in small cells, changes it by +0.40 eV. An edge lies between the mesh's points, where the correction is interpolated. The numerical error is about ±0.13 eV, mostly from interpolating between the mesh's k-points.", "Leaving out phonons usually makes so wide a gap wider than the real one, but G₀W₀ itself can fall short here, and the two errors then partly cancel: against measured gaps with the phonons' narrowing removed, G₀W₀ from r²SCAN was 0.3 eV too narrow in MgO and 0.9 in LiF.", "Spin–orbit coupling changes r²SCAN's gap by under 0.02 eV."]}, "run_times": {"this_property": ["G₀W₀@r²SCAN quasiparticle energies with their ground state, 4 runs (16 atoms): from 9 s (3 k-points, 478 bands, 100 eV screening cutoff) to 30 s (18 k-points, 478 bands, 100 eV screening cutoff) on 4 vCPUs (Intel Xeon), summing to 79 s.", "G₀W₀@r²SCAN quasiparticle energies with their ground state, 2 runs (16 atoms): 18 s (30 k-points, 478 bands, 100 eV screening cutoff) and 26 s (3 k-points, 1,826 bands, 260 eV screening cutoff) on 16 vCPUs (Intel Xeon).", "r²SCAN single point with band energies, 2 runs (16 atoms, 48 k-points): 7 s (bands at 1 k-point) and 13 s (bands at 15 k-points) on 4 vCPUs (Intel Xeon).", "r²SCAN+SOC single point with band energies (16 atoms, 48 k-points, with a search for the band edges over many further k-points): 8 s on 16 vCPUs (AMD EPYC).", "Together these used 20 vCPU-minutes."]}}